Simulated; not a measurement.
{"material": "HfSi on In₂AsP(110)", "family": "semiconductors under one contact", "design": {"semiconductor": "In2AsP", "face": "(110)", "contact": "HfSi"}, "name": "HfSi on In₂AsP(110)", "semiconductor": "In2AsP", "semiconductor_face": "(110)", "contact": "HfSi", "contact_structure": "FeB type", "contact_space_group": "Pnma", "spin": "none, so any magnetic order is left out", "terminating_element": null, "segregated_element": null, "method": "Periodic cells of alternating semiconductor and contact, each with two interfaces and its own orientation of the contact, which takes the strain. The learned potential PET-MAD chose each cell's endings and arrangement. Our DFT code then relaxed all but the semiconductor's middle in r²SCAN (PAW, 480 eV). A barrier joins r²SCAN's Fermi level to the bulk's HSE06 band edges through the electrostatic potential in that middle, with spin–orbit coupling in the valence edge. It and the interface energy are means of the cell's two interfaces. The interface energy is against the bulk semiconductor and the strained contact, whose strain energy is the learned potential's, at the chemical potentials given, which are in the middle of any range that is left free, and against the pure element for any added atoms. That with no reservoir has each cell at the potentials that favour it least, of those that the two crystals allow with the difference between the two mixed elements held as given. A relaxation has settled once its forces are under 0.12 eV/Å and the next step promises under 0.03 eV, or once they are under 0.35 eV/Å and two steps have gained under 0.03 eV.", "check_against_measurements": {"summary": "The calculated electron barriers were compared with 84 published values, for cleanly laid metals and a few silicides on 16 semiconductors, and their difference between two semiconductors under one contact was 0.42 eV off (root mean square), or 0.38 eV without two partly finished cases. Diamond, SiC, GaN and ZnO were then set aside, as their barriers had been 0.6 to 1.2 eV off in separate checks of changing the contact, and on the other eleven it was 0.30 eV off, against 0.58 eV for predicting none, with barriers that were 0.16 eV too low on average, and nearly 0.4 eV on ZnS, ZnTe and CdTe. The difference between two contacts on one III–V crystal was worse than predicting none, and so was that between two nitrides or other such compounds on Si or Ge. On Ge, counting a later comparison, six of the seven contacts that were calculated under 0.35 eV measure 0.49 to 0.60. The ordered alloys, InAs, GaSb, AlSb, AlP, BP, BAs, BeTe, CdSe, the polar faces of CdS, compound contacts on any of these but Si and Ge, hole barriers, interface energies and the effect of changing the face are unchecked.", "properties": {"electron barrier": {"bar": "missed, with an error in a change of 0.42 eV, against a bar of 0.40 and 1.50 for predicting no change, once two partly finished cases are counted", "least_change_taken_as_resolved": "0.45 eV"}}, "failed": {"a barrier's change between two contacts on one III–V crystal": "an error in a change of 0.22 eV, against a bar of 0.40 and 0.17 for predicting no change", "a barrier's change between two nitrides or other such compounds on Si or Ge": "an error in a change of 0.36 eV, against a bar of 0.40 and 0.26 for predicting no change"}}, "notes": ["with one cell, the barrier is that of the arrangement found, and another search could give a different one", "arsenic's chemical potential is against its layers as r²SCAN relaxed them, which lie much further apart than in grey arsenic", "every interface is clean and at 0 K; the search lets the outer 3 to 4 Å of each crystal mix, which for a reactive metal can take up most or all of the contact, as that may be only 11 Å thick", "the search is short and can miss the lowest arrangement, and the barriers have no image lowering or band bending", "the k-mesh is shifted to leave out the zone's centre, so states at a band's very edge aren't sampled; a negative barrier means that the Fermi level lies in the band, and its size is rough", "VASP supplied the band edges' small steps from the k-mesh to the true extrema, and the spin–orbit shift", "the two mixed elements' chemical potentials differ as the energies of formation of InAs and InP do, or as nearly as the contact allows", "In₂AsP is an ordered crystal, which stands for the alloy with equal parts"], "caution": "Some of these results are doubtful; see the notes after them.", "electron_barrier_eV": 0.33, "hole_barrier_eV": 0.42, "hse06_band_gap_eV": 0.75, "interface_energy_J_per_m2": 0.69, "interface_energy_with_no_reservoir_J_per_m2": 1.56, "values_are": "means over the cells", "cells_without_a_result": 0, "barrier_standard_error_eV": 0.14, "barrier_standard_error_is": "from the 0.14 eV by which such a contact's cells usually scatter", "chemical_potentials_against_the_elements_eV": {"In": -0.37, "As": -0.39, "P": -0.37, "Hf": -0.86, "Si": -0.86}, "cells": [{"contact_face": "(100)", "contact_strains_percent": [-0.5, -2.6], "area_angstrom2": 76.5, "formula": "As21Hf32In39P22Si24", "electron_barrier_eV": 0.33, "hole_barrier_eV": 0.42, "interface_energy_J_per_m2": 0.69, "k_mesh": [4, 4, 1], "largest_force_eV_per_angstrom": 0.075, "relaxation_settled": true, "thickest_mixed_layer_angstrom": 0.0, "contact_atoms": 56, "contact_atoms_over_3.6_angstrom_from_the_semiconductors": 34, "structure_from_the_learned_potential": {"lattice_angstrom": [[4.248, 6.001, 0.0], [-8.496, 6.001, 0.0], [-0.836, -2.061, 41.298]], "species": ["Si", "Si", "Si", "Si", "Si", "Si", "Si", "Si", "Hf", "Hf", "Hf", "Hf", "Hf", "Hf", "Hf", "Hf", "P", "As", "P", "P", "As", "As", "In", "In", "In", "In", "As", "As", "In", "In", "As", "In", "In", "In", "P", "P", "P", "In", "As", "As", "As", "In", "In", "In", "In", "P", "In", "P", "In", "P", "As", "As", "As", "In", "In", "In", "In", "P", "In", "P", "In", "P", "As", "As", "As", "In", "In", "In", "In", "P", "In", "P", "In", "P", "As", "As", "In", "In", "As", "In", "In", "In", "P", "In", "P", "P", "As", "In", "In", "As", "In", "In", "As", "P", "In", "P", "P", "P", "Hf", "Hf", "Hf", "Hf", "Hf", "Hf", "Hf", "Hf", "Si", "Si", "Si", "Si", "Si", "Si", "Si", "Si", "Hf", "Hf", "Hf", "Hf", "Hf", "Hf", "Hf", "Hf", "Si", "Si", "Si", "Si", "Si", "Si", "Si", "Si", "Hf", "Hf", "Hf", "Hf", "Hf", "Hf", "Hf", "Hf"], "cartesian_positions_angstrom": [[-1.078, 2.741, -17.153], [1.037, 5.734, -17.146], [-5.296, 5.715, -16.964], [-3.164, 8.701, -16.957], [-5.43, 8.088, -16.524], [0.94, 8.056, -16.527], [-3.323, 11.042, -16.517], [-1.186, 5.06, -16.512], [3.138, 6.505, -15.675], [1.012, 3.517, -15.642], [-1.105, 9.502, -15.39], [-3.233, 6.501, -15.387], [-6.578, 6.627, -14.626], [-2.107, 3.444, -14.571], [-0.008, 6.49, -14.552], [-4.371, 9.551, -14.49], [-0.093, 2.012, -13.822], [2.079, 5.039, -13.645], [-4.612, 7.361, -13.175], [0.232, 8.589, -13.125], [-2.466, 10.597, -12.974], [-1.786, 5.451, -12.946], [-2.206, 7.988, -12.061], [-4.233, 5.04, -11.916], [-7.305, 7.175, -11.553], [1.481, 6.529, -11.392], [-4.303, 10.706, -9.796], [-0.002, 4.654, -9.771], [-2.012, 2.827, -9.582], [2.094, 3.071, -9.486], [-4.206, 4.361, -9.426], [-2.278, 9.046, -9.407], [0.014, 6.002, -7.483], [-4.244, 11.977, -7.484], [-6.387, 7.504, -7.438], [-2.115, 7.48, -7.407], [2.157, 7.466, -7.403], [-4.251, 6.094, -7.402], [-4.248, 4.501, -5.309], [-4.248, 10.502, -5.309], [0.0, 4.501, -5.309], [-2.124, 8.954, -5.309], [-6.372, 8.954, -5.309], [-2.124, 2.953, -5.309], [-4.248, 6.048, -3.186], [-2.124, 7.501, -3.186], [0.0, 0.047, -3.186], [-6.372, 7.501, -3.186], [0.0, 6.048, -3.186], [-2.124, 1.5, -3.186], [-4.248, 4.501, -1.062], [-4.248, 10.502, -1.062], [0.0, 4.501, -1.062], [-2.124, 8.954, -1.062], [-6.372, 8.954, -1.062], [-2.124, 2.953, -1.062], [-4.248, 6.048, 1.062], [-2.124, 7.501, 1.062], [0.0, 0.047, 1.062], [-6.372, 7.501, 1.062], [0.0, 6.048, 1.062], [-2.124, 1.5, 1.062], [-4.248, 4.501, 3.186], [-4.248, 10.502, 3.186], [0.0, 4.501, 3.186], [-2.124, 8.954, 3.186], [-6.372, 8.954, 3.186], [-2.124, 2.953, 3.186], [-4.248, 6.048, 5.309], [-2.124, 7.501, 5.309], [0.0, 0.047, 5.309], [-6.372, 7.501, 5.309], [0.0, 6.048, 5.309], [-2.124, 1.5, 5.309], [-4.26, 10.463, 7.35], [-4.215, 4.453, 7.411], [-6.397, 8.962, 7.434], [-2.124, 8.957, 7.438], [-0.028, 4.503, 7.48], [-2.111, 2.864, 7.518], [-0.132, 0.122, 9.345], [-4.226, 6.031, 9.494], [-6.399, 7.403, 9.501], [0.072, 6.171, 9.528], [-2.131, 7.556, 9.594], [-2.121, 1.644, 9.764], [-4.221, 10.447, 11.34], [-6.069, 8.539, 11.785], [-2.016, 8.994, 11.788], [-0.821, 4.976, 11.813], [-3.568, 4.452, 11.93], [3.298, 6.083, 13.073], [-4.29, 6.902, 13.108], [0.42, 3.559, 13.132], [-1.019, 6.813, 13.703], [-3.024, 3.7, 14.429], [-7.22, 6.693, 14.543], [-5.146, 9.717, 14.634], [-0.848, 2.268, 15.089], [-5.09, 5.292, 15.151], [1.27, 5.083, 15.152], [-3.201, 8.223, 15.187], [0.107, 8.202, 16.209], [-2.005, 5.232, 16.285], [-4.09, 11.256, 16.358], [-6.27, 8.219, 16.39], [-1.903, 9.674, 17.069], [2.327, 6.689, 17.08], [0.184, 3.674, 17.136], [-4.041, 6.669, 17.165], [0.123, 5.99, 17.728], [-2.035, 2.984, 17.737], [-4.106, 8.983, 17.821], [-6.228, 5.964, 17.832], [-1.939, 7.452, 18.71], [2.291, 4.463, 18.723], [-4.073, 4.429, 18.712], [0.158, 1.448, 18.726], [-3.0, 10.438, 19.776], [1.23, 7.445, 19.729], [-5.128, 7.443, 19.776], [-0.898, 4.45, 19.724], [-0.957, 8.994, 20.71], [3.295, 5.993, 20.691], [-3.079, 5.994, 20.702], [1.17, 2.996, 20.682], [-5.09, 9.667, 21.277], [-0.852, 6.669, 21.29], [-7.216, 6.666, 21.276], [-2.976, 3.669, 21.29], [-3.026, 8.203, 22.286], [1.205, 5.218, 22.206], [-5.147, 5.21, 22.282], [-0.916, 2.221, 22.204], [-4.084, 11.209, 23.236], [0.133, 8.228, 23.29], [-6.216, 8.212, 23.232], [-1.992, 5.226, 23.287]]}, "structure_relaxed_in_r2scan": {"lattice_angstrom": [[4.248, 6.001, 0.0], [-8.496, 6.001, 0.0], [-0.862, -2.019, 41.235]], "species": ["Si", "Si", "Si", "Si", "Si", "Si", "Si", "Si", "Hf", "Hf", "Hf", "Hf", "Hf", "Hf", "Hf", "Hf", "P", "As", "P", "P", "As", "As", "In", "In", "In", "In", "As", "As", "In", "In", "As", "In", "In", "In", "P", "P", "P", "In", "As", "As", "As", "In", "In", "In", "In", "P", "In", "P", "In", "P", "As", "As", "As", "In", "In", "In", "In", "P", "In", "P", "In", "P", "As", "As", "As", "In", "In", "In", "In", "P", "In", "P", "In", "P", "As", "As", "In", "In", "As", "In", "In", "In", "P", "In", "P", "P", "As", "In", "In", "As", "In", "In", "As", "P", "In", "P", "P", "P", "Hf", "Hf", "Hf", "Hf", "Hf", "Hf", "Hf", "Hf", "Si", "Si", "Si", "Si", "Si", "Si", "Si", "Si", "Hf", "Hf", "Hf", "Hf", "Hf", "Hf", "Hf", "Hf", "Si", "Si", "Si", "Si", "Si", "Si", "Si", "Si", "Hf", "Hf", "Hf", "Hf", "Hf", "Hf", "Hf", "Hf"], "cartesian_positions_angstrom": [[-1.07, 2.699, -17.128], [1.039, 5.695, -17.121], [-5.279, 5.674, -16.924], [-3.146, 8.651, -16.902], [-5.432, 8.035, -16.476], [0.958, 8.021, -16.477], [-3.305, 11.012, -16.471], [-1.184, 5.008, -16.455], [3.144, 6.47, -15.658], [1.008, 3.466, -15.623], [-1.102, 9.479, -15.341], [-3.251, 6.45, -15.3], [-6.551, 6.575, -14.551], [-2.095, 3.392, -14.502], [0.03, 6.434, -14.556], [-4.406, 9.533, -14.484], [-0.082, 1.957, -13.763], [2.074, 4.984, -13.607], [-4.63, 7.438, -13.066], [0.242, 8.461, -13.061], [-2.586, 10.525, -12.901], [-1.694, 5.405, -12.864], [-2.23, 7.876, -11.895], [-4.255, 4.949, -12.197], [-7.257, 7.094, -11.484], [1.467, 6.523, -11.369], [-4.305, 10.718, -9.814], [-0.015, 4.639, -9.795], [-2.075, 2.851, -9.589], [2.087, 3.058, -9.47], [-4.215, 4.457, -9.586], [-2.246, 9.118, -9.354], [0.02, 5.996, -7.506], [-4.26, 11.992, -7.494], [-6.386, 7.497, -7.408], [-2.109, 7.492, -7.4], [2.137, 7.488, -7.391], [-4.246, 6.083, -7.442], [-4.248, 4.501, -5.309], [-4.248, 10.502, -5.309], [0.0, 4.501, -5.309], [-2.124, 8.954, -5.309], [-6.372, 8.954, -5.309], [-2.124, 2.953, -5.309], [-4.248, 6.048, -3.186], [-2.124, 7.501, -3.186], [0.0, 0.047, -3.186], [-6.372, 7.501, -3.186], [0.0, 6.048, -3.186], [-2.124, 1.5, -3.186], [-4.248, 4.501, -1.062], [-4.248, 10.502, -1.062], [0.0, 4.501, -1.062], [-2.124, 8.954, -1.062], [-6.372, 8.954, -1.062], [-2.124, 2.953, -1.062], [-4.248, 6.048, 1.062], [-2.124, 7.501, 1.062], [0.0, 0.047, 1.062], [-6.372, 7.501, 1.062], [0.0, 6.048, 1.062], [-2.124, 1.5, 1.062], [-4.248, 4.501, 3.186], [-4.248, 10.502, 3.186], [0.0, 4.501, 3.186], [-2.124, 8.954, 3.186], [-6.372, 8.954, 3.186], [-2.124, 2.953, 3.186], [-4.248, 6.048, 5.309], [-2.124, 7.501, 5.309], [0.0, 0.047, 5.309], [-6.372, 7.501, 5.309], [0.0, 6.048, 5.309], [-2.124, 1.5, 5.309], [-4.249, 10.481, 7.366], [-4.198, 4.454, 7.402], [-6.374, 8.96, 7.429], [-2.114, 8.973, 7.416], [-0.004, 4.502, 7.474], [-2.091, 2.861, 7.521], [-0.11, 0.131, 9.38], [-4.197, 6.043, 9.483], [-6.373, 7.415, 9.501], [0.13, 6.173, 9.52], [-2.089, 7.535, 9.538], [-2.092, 1.679, 9.79], [-4.187, 10.444, 11.371], [-6.014, 8.526, 11.79], [-1.949, 9.005, 11.698], [-0.73, 5.01, 11.834], [-3.457, 4.404, 11.91], [3.285, 6.124, 13.077], [-4.212, 6.861, 13.093], [0.414, 3.488, 13.128], [-1.06, 6.919, 13.653], [-3.042, 3.691, 14.458], [-7.225, 6.697, 14.559], [-5.164, 9.711, 14.648], [-0.885, 2.276, 15.132], [-5.082, 5.335, 15.195], [1.221, 5.06, 15.163], [-3.234, 8.198, 15.241], [0.12, 8.206, 16.257], [-2.01, 5.23, 16.317], [-4.106, 11.245, 16.371], [-6.269, 8.207, 16.418], [-1.911, 9.673, 17.087], [2.308, 6.671, 17.101], [0.176, 3.666, 17.168], [-4.043, 6.663, 17.213], [0.095, 5.995, 17.769], [-2.052, 2.992, 17.788], [-4.127, 8.992, 17.862], [-6.256, 5.964, 17.866], [-1.966, 7.458, 18.726], [2.272, 4.458, 18.742], [-4.097, 4.442, 18.73], [0.139, 1.449, 18.739], [-3.029, 10.448, 19.805], [1.204, 7.453, 19.766], [-5.162, 7.452, 19.807], [-0.928, 4.463, 19.765], [-0.991, 9.007, 20.708], [3.262, 5.999, 20.676], [-3.111, 6.008, 20.709], [1.137, 3.005, 20.679], [-5.105, 9.666, 21.294], [-0.87, 6.674, 21.304], [-7.234, 6.668, 21.294], [-2.998, 3.676, 21.303], [-3.045, 8.204, 22.277], [1.182, 5.222, 22.184], [-5.162, 5.212, 22.267], [-0.943, 2.222, 22.183], [-4.108, 11.21, 23.224], [0.116, 8.232, 23.296], [-6.234, 8.216, 23.227], [-2.005, 5.225, 23.292]]}}], "notes_on_the_results": {"notes": ["in cell 1 the two interfaces together are rich in the semiconductor's anions, as the search could choose among a face's endings and add atoms; a real contact with fewer to draw on could have another barrier", "the search could add or remove atoms at the chemical potentials given, as if from a reservoir, and the interface energy includes what that gained; had the two crystals been their only source, with pure elements left over or the alloy's proportions shifted, the same cells would give 1.56 J/m², or less if those elements reacted in turn"]}, "run_times": ["structure search with the learned potential PET-MAD, 2 runs (138 to 139 atoms): 909 to 1,343 s each on 16 vCPUs (AMD EPYC).", "r²SCAN relaxation in our DFT code (138 atoms): 235 s on 16 vCPUs (AMD EPYC).", "r²SCAN single point in our DFT code (138 atoms): 5,324 s on 16 vCPUs (Intel Xeon)."]}